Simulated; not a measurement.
{"formula": "RbTlMoO4", "space_group": "P2_1/m", "property": "electric field gradients and quadrupole couplings", "method": {"name": "r²SCAN", "program": "dft", "known_error": "In our tests on 74 crystals, 83 quadrupole couplings of various elements lay typically 10% from the measured ones, and within 25% four times in five, though small ones can be far off."}, "notes": ["The gradients are for atoms at rest. Vzz is the tensor's principal value of largest size. A coupling is the size of eQVzz/h, for the isotope's tabulated quadrupole moment Q (Stone, IAEA, INDC(NDS)-0833, 2021). A site's number counts its element's sites in the structure's order.", "Spin–orbit coupling is left out, which can move the gradients at and beside Tl. In our tests it moved some heavy elements' by next to nothing, and Bi's in Bi₂Se₃ by over half.", "We haven't compared a gradient at Tl with measurement, so the known error doesn't cover it.", "The remaining notes are on the crystal's structure and ground state.", "In a wide-gap oxide of Ti, V, Nb, Ta, Mo or W, the gap in r²SCAN is typically 0 to 15% below the measured edge of absorption, by our tests.", "With spin–orbit coupling a gap in r²SCAN is usually too narrow, so it needn't be nearer the real one than the gap without."], "caution": "Some of these results are doubtful; see the notes after them.", "structure": {"cell": {"a": 5.221, "b": 6.072, "c": 9.034, "beta": 97.37}, "sites": [["Rb", "2e", 0.127, 0.25, 0.1215], ["Tl", "2e", 0.7775, 0.25, 0.4783], ["Mo", "2e", 0.4504, 0.25, 0.783], ["O", "2e", 0.1166, 0.25, 0.7938], ["O", "2e", 0.6147, 0.25, 0.9649], ["O", "4f", 0.4634, 0.516, 0.3206]], "relaxed_in": "r²SCAN", "starting_structure": "a calculated one from the Alexandria database"}, "values": {"sites": {"Rb": {"Vzz_1e21_V_per_m2": -7.04, "asymmetry": 0.04, "Vzz_axis": "at 35° to its shortest bond (to O)", "isotope": "87Rb", "quadrupole_coupling_size_MHz": 22.7, "highest_NQR_line_MHz": 11.4}, "Tl": {"Vzz_1e21_V_per_m2": 6.18, "asymmetry": 0.88}, "Mo": {"Vzz_1e21_V_per_m2": -3.41, "asymmetry": 0.93, "isotope": "95Mo", "quadrupole_coupling_size_MHz": 1.82, "highest_NQR_line_MHz": 0.486}, "O1": {"Vzz_1e21_V_per_m2": -1.31, "asymmetry": 0.06, "isotope": "17O", "quadrupole_coupling_size_MHz": 0.81, "highest_NQR_line_MHz": 0.243}, "O2": {"Vzz_1e21_V_per_m2": -1.45, "asymmetry": 0.48, "isotope": "17O", "quadrupole_coupling_size_MHz": 0.896, "highest_NQR_line_MHz": 0.258}, "O3": {"Vzz_1e21_V_per_m2": -1.92, "asymmetry": 0.84, "isotope": "17O", "quadrupole_coupling_size_MHz": 1.19, "highest_NQR_line_MHz": 0.323}}}, "ground_state": {"method": "r²SCAN", "program": "dft", "energy_above_hull_meV_per_atom": 14, "magnetic_order": "none"}, "notes_on_the_results": {"notes": ["Where the asymmetry is near 1, Vzz's sign and axis say little."]}, "run_times": {"this_property": ["r²SCAN single point with electric field gradients (14 atoms, 126 k-points): 32 s on 4 vCPUs (Intel Xeon)."]}}